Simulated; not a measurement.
{"formula": "BaMgCu2", "space_group": "R-3m", "property": "optical response and colour of a metal", "method": {"name": "r²SCAN", "program": "dft", "known_error": "In our tests on 21 metals, its reflectance near 633 nm missed the measured one by 4 percentage points in the median, but by 19 to 28 in copper, TiN and AuAl₂, and in an earlier test by 38 in VN."}, "notes": ["The spectrum is that of independent particles, without local fields or spin–orbit coupling. The free electrons' damping isn't calculated, but taken as 0.1 eV. The transitions between bands are smeared by 0.1 eV, and their lifetimes, which would smooth peaks and dips, are left out.", "A reflectance is a flat surface's at normal incidence, and the colour is that of its mirror reflection in daylight. They and ε are means over polarisations. The film is free-standing and has that mean ε, and the sunlight is AM1.5G. The sphere is far smaller than the wavelength, and a value for a range is a mean over photon energy. The dip is the lowest clear local minimum from 390 to 750 nm, and its place is only rough.", "r²SCAN puts the filled d bands of Cu too high, so any transitions from them begin too low, in a true metal by some tenths of an eV.", "The lowest plasmon is taken as the first energy at which ε₁ rises through zero with an ε₂ under 2, or under 5 if that zero is sharp. The strongest peak of energy loss can lie far higher. Over 8 eV ε₁ often grazes zero, so the plasmon can be many eV wide, and another zero could have counted. Its energy hasn't been tested against measurement."], "values": {"unscreened_plasma_energy_of_free_electrons_eV": 4.86, "least_unscreened_plasma_energy_over_polarisations_eV": 3.48, "polarisation_of_plasmon_and_onset": "across c", "lowest_plasmon_eV": 8.01, "interband_onset_eV": null, "reflectance_percent": {"450 nm": 44, "550 nm": 64, "633 nm": 68, "650 nm": 68}, "permittivity_at_633_nm": {"ε1": -10, "ε2": 8.2}, "dip_in_reflectance": {"wavelength_nm": 390, "reflectance_percent": 39}, "interband_ε2": {"0.5 eV": 40, "0.75 eV": 36, "1 eV": 23, "1.25 eV": 17, "1.5 eV": 15, "2 eV": 7.2, "3 eV": 6.4, "5 eV": 2.8}, "plasmonic_quality_−ε1/ε2_at_633_nm": 1.2, "colour_CIELAB": {"L*": 83, "a*": -1, "b*": 18, "C*": 18}, "sunlight_absorbed_by_an_opaque_piece_percent": 36, "daylight_through_a_10_nm_film_percent": 52, "width_of_hyperbolic_range_eV": 0.0, "absorption_of_a_small_sphere_in_water_um2_per_um3": {"400 to 700 nm": 34, "700 to 1350 nm": 6.4}, "mean_interband_ε2_from_800_to_2500_nm": 25}, "structure": {"cell": {"a": 4.54, "c": 16.691}, "sites": [["Ba", "3a", 0, 0, 0], ["Mg", "3b", 0, 0, 0.5], ["Cu", "6c", 0, 0, 0.1872]], "relaxed_in": "r²SCAN", "starting_structure": "a calculated one from the Alexandria database"}, "ground_state": {"method": "r²SCAN", "program": "dft", "energy_above_hull_meV_per_atom": 59, "magnetic_order": "none"}, "notes_on_the_results": {"notes": ["The free electrons' plasma energy is 4.86 eV (5.4 across c and 3.5 along c). The plasmon is given for light polarised across c, where the crystal conducts best. With the transitions between bands, the lowest plasmon lies at 8.01 eV, where that polarisation's ε₁ rises through zero and ε₂, with the free electrons' part, is 1.2.", "Up to 8 eV, the mean ε₂ of the transitions between bands has a local peak of 7.0 at 3.3 eV. For light polarised across c, the ε₂ of the transitions between bands is already over 1 at 0.3 eV, the lowest energy that is looked at, so no onset is given. A clear window, in which it stays under 1 just above the plasmon, is looked for only where the plasmon lies under 5 eV.", "At 633 nm, by axis, ε is −14 + 7.6i across c and −1.4 + 9.3i along c. Depending on the polarisation, it reflects 80% across c and 45% along c, a contrast of 35 points.", "Between 0.5 and 5 eV, a small sphere of it in water absorbs with its most prominent peak at 4.84 eV, where its cross-section for each volume is 136 μm² per μm³ and ε is −2.0 + 2.3i for the polarisation that absorbs most. The sphere's plasmon needs ε₁ near −3.5 and a small ε₂.", "From 2.15 eV to 3.65 eV, ε₁ is negative for one polarisation and positive for another. But to count as hyperbolic it has to be larger in size than ε₂ in both, and no such range is 0.05 eV wide. Within that stretch it comes nearest at 3.44 eV, where ε is −3.6 + 6.0i across c and 2.6 + 7.8i along c."]}, "run_times": {"this_property": ["r²SCAN single point with independent-particle optics (4 atoms, 675 k-points, 64 bands, k·p interpolation between the k-points): 43 s on 4 vCPUs (Intel Xeon)."]}}